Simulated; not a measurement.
{"formula": "La2PdCu", "space_group": "Amm2", "property": "surface energy and work function", "of": {"face": "(1 0 0)", "terminations": ["LaCu, with LaPd at 2.32 Å beneath it as cut", "LaPd, with LaCu at 2.32 Å beneath it as cut"]}, "method": {"name": "r²SCAN on a slab", "program": "dft", "known_error": "In our r²SCAN tests, work functions were 0.2 eV too low on average and up to 0.7 (37 faces of 16 crystals), and five elements' mean surface energies within 21% of measurement; compounds' are untested."}, "notes": ["The surface stress is rough: in our test on one face of a metal, it went from 0.8 to 1.9 N/m with the mesh and the thickness.", "The cut breaks 13.6 La–La (3.78 to 3.97 Å), 9.1 La–Cu (3.13 Å), 9.1 La–Pd (3.13 Å) and 4.5 Pd–Cu (2.85 Å) bonds per nm², for the two new faces together.", "The slab's two sides differ, so its energy and stress are their means, and any pair of numbers is in the order of the terminations.", "The slab is bare and stoichiometric. A learned potential (PET-OMat) chose its cut and starting positions, from which r²SCAN relaxed it, with its middle held. A reconstruction may have been missed, and no other thickness was tried."], "values": {"mean_surface_energy_J_per_m2": 0.95, "work_function_eV": [2.96, 3.0], "mean_tensile_surface_stress_averaged_over_directions_N_per_m": 1.0, "outer_atoms_move_out_from_slab_middle_A": [{"La": -0.08, "Cu": -0.2}, {"La": 0.0, "Pd": -0.26}]}, "structure": {"cell": {"a": 4.638, "b": 3.982, "c": 11.05}, "sites": [["La", "2a", 0, 0, 0], ["La", "2b", 0.5, 0, 0.2704], ["Pd", "2a", 0, 0, 0.7096], ["Cu", "2b", 0.5, 0, 0.56]], "relaxed_in": "r²SCAN", "starting_structure": "a calculated one from the Open Quantum Materials Database", "slab": {"atoms": 12, "thickness_A": 13.9, "surface_cell": {"a": 3.98, "b": 5.87, "gamma": 109.8}}}, "ground_state": {"method": "r²SCAN", "program": "dft", "energy_above_hull_meV_per_atom": 16, "magnetic_order": "none"}, "run_times": {"this_property": ["The learned potential PET-OMat, first guess at the structure, which DFT may not use (4 atoms): 7 s on 4 vCPUs (AMD EPYC).", "The learned potential PET-OMat, screening and relaxations of candidate slabs, 3 runs (at most 112 atoms): from 28 s (1 face) to 89 s (13 faces) on 16 vCPUs, summing to 2.7 min.", "r²SCAN relaxation in a fixed cell, 4 runs (cell with vacuum): from 34 s (12 atoms, 80 k-points, 5 steps) to 5.1 min (32 atoms, 32 k-points, 6 steps) on 16 vCPUs (Intel Xeon), summing to 7.3 min.", "r²SCAN single point, 5 runs: from 40 s (12 atoms, 168 k-points, cell with vacuum) to 2.4 min (32 atoms, 60 k-points, cell with vacuum) on 16 vCPUs (Intel Xeon), summing to 6.0 min.", "r²SCAN single point, 3 runs (4 atoms): from 61 s (14×14×14 k-mesh) to 1.8 min (2,016 k-points) on 4 vCPUs (Intel Xeon), summing to 4.2 min.", "Together these used 4.6 vCPU-hours.", "These runs were for 4 cuts of its faces together."]}}